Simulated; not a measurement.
{"formula": "K2Sb2(SO4)F6", "space_group": "P2_1/c", "property": "band gap", "method": {"name": "HSE06, without phonons or spin–orbit coupling, but for the values that name the coupling", "program": "dft", "known_error": "In our tests on crystals other than halides to which it gave 4 to 6 eV, HSE06 missed 14 measured band gaps by 0.4 eV on average, nearly always too narrow, and 28 edges of absorption by as much, either way."}, "notes": ["The change that spin–orbit coupling makes to the gap is from HSE06 made self-consistent with it."], "structure": {"cell": {"a": 9.146, "b": 5.725, "c": 19.16, "beta": 103.51}, "sites": [["K", "4e", 0.0212, 0.2457, 0.4273], ["K", "4e", 0.3582, 0.2409, 0.1738], ["Sb", "4e", 0.1756, 0.7524, 0.7787], ["Sb", "4e", 0.3142, 0.7208, 0.5006], ["S", "4e", 0.3666, 0.2266, 0.3779], ["O", "4e", 0.2322, 0.1271, 0.8502], ["O", "4e", 0.3531, 0.1216, 0.4468], ["O", "4e", 0.38, 0.0441, 0.3249], ["O", "4e", 0.4956, 0.6243, 0.6079], ["F", "4e", 0.0703, 0.5232, 0.2051], ["F", "4e", 0.1024, 0.716, 0.9468], ["F", "4e", 0.1367, 0.5339, 0.6968], ["F", "4e", 0.2098, 0.0194, 0.045], ["F", "4e", 0.2644, 0.555, 0.0671], ["F", "4e", 0.355, 0.6451, 0.249]], "relaxed_in": "r²SCAN", "starting_structure": "a measured one from the Crystallography Open Database"}, "values": {"band_gap_eV": 5.82, "gap_type": "direct", "valence_top_at": "Γ", "conduction_bottom_at": "Γ", "least_direct_gap_eV": 5.82, "band_gap_with_spin_orbit_eV": 5.77, "least_direct_gap_with_spin_orbit_eV": 5.77}, "ground_state": {"method": "r²SCAN", "program": "dft", "energy_above_hull_meV_per_atom": 0, "band_gap_eV": 4.92, "band_gap_with_spin_orbit_eV": 4.87, "magnetic_order": "none"}, "run_times": {"this_property": ["HSE06 single point with band energies, 2 runs (60 atoms, 6 k-points): 37 s (bands at 1 k-point) and 55 s (bands at 7 k-points) on 32 vCPUs (AMD EPYC).", "HSE06+SOC single point with band energies (60 atoms, 6 k-points, bands at 1 k-point): 3.5 min on 32 vCPUs (AMD EPYC).", "Together these used 2.7 vCPU-hours."]}}